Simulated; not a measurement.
{"formula": "FeCo4", "space_group": "I4/m", "property": "orbital make-up of the electronic states", "method": {"name": "r²SCAN, with Löwdin's projections of the states", "program": "our DFT code", "known_error": "In our tests on 61 crystals, our DFT code and VASP agreed within 0.05 eV on a centre and 1 point on a share nine times in ten, but another choice of orbitals often changes a share by 10 to 60% of itself, and typically moves a centre by 0.1 eV, or by 0.3 for an early metal's d and 0.7 for a metal's p."}, "notes": ["Our DFT code projects the states on free atoms' orbitals, made orthogonal by Löwdin's method, and our own script averages over energy, so counts and shares are approximate.", "A shell's centre is the mean energy of the middle 80% of its filled states, over all its element's atoms, and its marks are the means around their 10% and 90% points. Its count includes its share of the bonds, so a formally empty shell has one too.", "Energies are from the Fermi level, and states are counted down to −12 eV. A shell may have gaps between its marks, so its centre is a mean and needn't be a level. Weight in a distant band can pull a mark far out, and the centre too.", "Densities of states are of both spins, and are converged to about 5%, except beside narrow peaks and in dips. Those at the Fermi level are averaged over about 0.1 eV, so beside a steep edge they take in its tail.", "The rest of the states lies in shells that aren't named, such as most elements' outer s, or in no orbital, as between the atoms. Most metals' empty p shells aren't projected on, so their neighbours' counts and shares take in part of that weight.", "The remaining notes are on the crystal's structure and ground state.", "r²SCAN puts the magnetic metals Cr, Fe and Co too low in energy beside many of their compounds, so one that has been made can seem unstable, most of all where that element is among its competing phases.", "r²SCAN can give a metal moments that are too large, or that the real one lacks, and can choose the wrong order."], "structure": {"cell": {"a": 6.297, "c": 2.809}, "sites": [["Fe", "2a", 0, 0, 0], ["Co", "8h", 0.2009, 0.3992, 0]], "relaxed_in": "r²SCAN", "starting_structure": "a calculated one from the Alexandria database"}, "values": {"filled_shells": {"Fe 3d": {"electrons_per_atom": 6.7, "centre_eV": -3.38, "lower_mark_eV": -5.5, "upper_mark_eV": -1.6}, "Co 3d": {"electrons_per_atom": 7.7, "centre_eV": -3.2, "lower_mark_eV": -5.3, "upper_mark_eV": -1.4}}, "states_at_the_fermi_level_per_eV_per_atom": 0.73, "mean_states_per_eV_per_atom_in_ranges_from_the_fermi_level": {"−1.5 to 0 eV": 0.49, "−0.3 to 0 eV": 0.68, "0 to 0.3 eV": 0.81, "0 to 1.5 eV": 1.25}, "shares_at_the_fermi_level_percent": {"Co 3d": 76, "Fe 3d": 10, "the rest": 13}, "states_at_the_fermi_level_per_eV_per_atom_of_its_element": {"Fe 3d": 0.38, "Co 3d": 0.69}}, "ground_state": {"method": "r²SCAN", "program": "our DFT code", "energy_above_hull_meV_per_atom": 7, "magnetic_order": "ferromagnetic"}, "notes_on_the_results": {"notes": ["Within 1.5 eV of the Fermi level the density of states, per eV and atom and averaged over about 0.1 eV, is highest (1.88) at +1.15 eV. Within 1.5 eV of the Fermi level it is lowest (0.34) at −0.85 eV."]}, "run_times": {"this_property": ["Our DFT code, r²SCAN single point with density of states (5 atoms, 14×14×14 k-mesh, 25×25×25 k-mesh for the density of states, spin-polarised): 90 s on 16 vCPUs (AMD EPYC)."]}}